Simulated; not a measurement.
{"formula": "Ba2BiBr", "space_group": "R-3m", "property": "Bader charges", "method": {"name": "r²SCAN+rVV10, with Bader's analysis of the density", "program": "our DFT code", "known_error": "In our tests on over 100 crystals, our DFT code's and VASP's mean charges of an element differed by 0.01 e in the median, and by about 0.3 e at most, in perchlorates, where our DFT code's match a calculation with all the electrons."}, "notes": ["A Bader charge is not an oxidation state: in a salt it's usually smaller, and in an alloy it also counts how the atoms share the space.", "Our own script averages the atoms' charges, and gives any maximum of the density on a bond between two like atoms of a non-metal or metalloid to those atoms.", "The values leave out spin–orbit coupling.", "The remaining notes are on the crystal's structure and ground state.", "Without spin–orbit coupling, the gap in r²SCAN+rVV10 of a compound of Pb, Bi or Po can be far wider than the real one, as it is in PbTe and Bi₂Te₃.", "With spin–orbit coupling a gap in r²SCAN+rVV10 is usually too narrow, so it needn't be nearer the real one than the gap without."], "structure": {"cell": {"a": 5.061, "c": 22.89}, "sites": [["Ba", "6c", 0, 0, 0.2531], ["Bi", "3a", 0, 0, 0], ["Br", "3b", 0, 0, 0.5]], "relaxed_in": "r²SCAN+rVV10", "starting_structure": "a calculated one, made by putting other elements into a structure from the Materials Project or the Crystallography Open Database and relaxing it with the learned potential PET-OMat"}, "values": {"mean_charges_e": {"Ba": 1.34, "Bi": -1.8, "Br": -0.88}, "mean_basin_volumes_Å3": {"Ba": 31.7, "Bi": 61.2, "Br": 44.7}}, "ground_state": {"method": "r²SCAN+rVV10", "program": "our DFT code", "energy_above_hull_meV_per_atom": 50, "magnetic_order": "none"}, "run_times": {"this_property": ["Our DFT code, r²SCAN+rVV10 single point with Bader charges (4 atoms, 256 k-points): 18 s on 4 vCPUs (Intel Xeon)."]}}